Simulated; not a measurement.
{"formula": "AgCu2VSe4", "space_group": "P-42m", "property": "lattice thermal conductivity", "of": {"temperature_K": 600}, "method": {"name": "the phonons' Boltzmann equation with three-phonon, four-phonon and isotope scattering, and wave-like tunnelling between branches, on forces from r²SCAN", "program": "The DFT code, phono3py 4.13 and FourPhonon 1.3, with our own scripts for the force constants", "known_error": "In our test of r²SCAN near 300 K on 7 crystals with such strongly damped phonons, it was typically a factor of 1.4 from the measured value, and mostly too low."}, "notes": ["Ag and Cu are ordered here on sites with like surroundings, over which a real sample may mix them at random. The conductivity is the ordered model's. Scattering by disorder is left out, so the disordered alloy's may be several times lower, above all where it mixes unlike masses.", "The conductivity is a mean over directions, for the perfect lattice as it is at 0 K, whether or not that survives to this temperature.", "The force constants were fitted to the forces in 140 randomly displaced supercells, with Born charges found by perturbation theory with r²SCAN.", "The strongest bonds set the cubic forces' share, which says little of a loosely held atom.", "The carriers' medians are weighted by the heat that each mode carries, and that of the free path needn't be the product of the other two. These medians follow whichever modes still carry the heat, so more scattering can raise them.", "Branches are counted from the lowest at each wavevector.", "The phonons' mesh has 1,331 wavevectors, and a listed mode's share of the heat is that of all its equivalent wavevectors together. The modes nearest Γ also stand for the longer waves that the mesh misses, so their shares, and those of the lowest frequencies, depend on the mesh. The four-phonon rates are sampled at random, so the lifetime and share of a mode that is scattered mostly that way can be far off.", "Tunnelling between branches is in the conductivity, and is left out of the shares of the heat and of the medians.", "Wavevectors q are in the reciprocal axes of the conventional cell.", "The remaining notes are on the crystal's structure and ground state.", "r²SCAN puts Cu's and Ag's filled d levels too high, so such a compound's gap is typically 0.6 to 1.1 eV too narrow, and can close."], "caution": "Some of these results are doubtful; see the notes after them.", "structure": {"cell": {"a": 5.614, "c": 6.082}, "sites": [["Ag", "1a", 0, 0, 0], ["Cu", "2f", 0.5, 0, 0.5], ["V", "1c", 0, 0, 0.5], ["Se", "4n", 0.2466, 0.2466, 0.2834]], "relaxed_in": "r²SCAN", "starting_structure": "a calculated one, made by putting other elements into a structure from the Materials Project or the Crystallography Open Database and relaxing it with the learned potential PET-OMat"}, "values": {"conductivity_W_per_m_K": 1.5, "conductivity_by_axis_W_per_m_K": {"a": 1.7, "b": 1.7, "c": 1.1}, "isotopically_pure_conductivity_W_per_m_K": 1.5, "conductivity_in_100_nm_grains_W_per_m_K": 1.0, "conductivity_by_axis_within_one_100_nm_grain_W_per_m_K": {"a": 1.1, "b": 1.1, "c": 0.77}, "frequency_below_which_heat_is_carried_in_100_nm_grains_cm-1": {"50%": 31, "90%": 68}, "percent_of_heat_by_the_lowest_three_branches_in_100_nm_grains": 83, "lattice_thermal_diffusivity_mm2_per_s": 0.9, "isochoric_heat_capacity_MJ_per_m3_K": 1.7, "heat_carriers": {"median_free_path_nm": 43, "median_speed_km_per_s": 1.5, "median_lifetime_ps": 23, "percent_of_heat_capacity_that_carries_half_the_heat": 0.57}, "frequency_below_which_heat_is_carried_cm-1": {"50%": 25, "90%": 58}, "percent_of_heat_by_frequency_cm-1": {"0 to 10": 10, "10 to 20": 24, "20 to 30": 29, "30 to 40": 19, "40 to 50": 6, "50 to 60": 4, "60 to 70": 4, "70 to 80": 3, "over 80": 3}, "percent_of_heat_by_branch": {"1": 31, "2": 33, "3": 24, "4": 3, "5": 4, "6": 2, "7 to 24": 3}, "modes_that_carry_the_most_heat": [{"branch": 3, "at": "q = (1/11, 0, 0)", "equivalent_wavevectors": 4, "frequency_cm-1": 19, "speed_km_per_s": 3.5, "lifetime_ps": 54, "percent_of_heat": 5.6}, {"branch": 1, "at": "q = (1/11, 0, 0)", "equivalent_wavevectors": 4, "frequency_cm-1": 8, "speed_km_per_s": 1.4, "lifetime_ps": 240, "percent_of_heat": 3.9}, {"branch": 1, "at": "q = (1/11, 0, 1/11)", "equivalent_wavevectors": 8, "frequency_cm-1": 12, "speed_km_per_s": 1.7, "lifetime_ps": 88, "percent_of_heat": 3.5}, {"branch": 3, "at": "q = (1/11, 0, 1/11)", "equivalent_wavevectors": 8, "frequency_cm-1": 22, "speed_km_per_s": 3.0, "lifetime_ps": 27, "percent_of_heat": 3.4}, {"branch": 2, "at": "q = (1/11, 0, 0)", "equivalent_wavevectors": 4, "frequency_cm-1": 10, "speed_km_per_s": 1.8, "lifetime_ps": 100, "percent_of_heat": 2.8}, {"branch": 3, "at": "q = (1/11, 1/11, 1/11)", "equivalent_wavevectors": 8, "frequency_cm-1": 28, "speed_km_per_s": 2.9, "lifetime_ps": 23, "percent_of_heat": 2.4}, {"branch": 3, "at": "q = (1/11, 1/11, 0)", "equivalent_wavevectors": 4, "frequency_cm-1": 25, "speed_km_per_s": 3.0, "lifetime_ps": 34, "percent_of_heat": 2.2}, {"branch": 2, "at": "q = (1/11, 0, 1/11)", "equivalent_wavevectors": 8, "frequency_cm-1": 15, "speed_km_per_s": 2.0, "lifetime_ps": 32, "percent_of_heat": 1.9}], "heat_capacity_weighted_anharmonic_linewidth_percent_of_frequency": 5.3, "that_linewidth_without_four_phonon_scattering_percent": 3.5, "cubic_forces_at_classical_thermal_displacements_percent_of_harmonic": 29, "four_phonon_percent_of_heat_carrying_phonons_scattering": 30, "tunnelling_percent_of_conductivity": 6}, "ground_state": {"method": "r²SCAN", "program": "dft", "energy_above_hull_meV_per_atom": 0, "magnetic_order": "none"}, "notes_on_the_results": {"notes": ["The conductivity would be 45% higher without four-phonon scattering, and unchanged in the relaxation-time approximation.", "Our own correction for the longest sound waves, which phono3py's mesh samples poorly, gives 13% of the conductivity.", "The grains' walls are taken to scatter every phonon. The conductivity in grains includes 0.09 W/(m K) of tunnelling, which was calculated again with the walls' scattering added to the modes' widths. The values by axis within one grain include tunnelling.", "Tunnelling isn't calculated again for the mean values without four-phonon scattering and with one isotope of each element, but is held at 0.09 W/(m K).", "By the fitted force constants, the lowest optical mode at Γ is 53 cm⁻¹, moving the atoms mostly perpendicular to c, with 49% of its kinetic energy on Ag, 30% on Se and 20% on Cu; and the lowest mode of the waves that double the cell, at Z, is 24 cm⁻¹, moving the atoms mostly perpendicular to c, with 54% of its kinetic energy on Se and 28% on Cu. Under 40 cm⁻¹ the fit can be off by tens of cm⁻¹, and can hide a weak instability. A mode can be low because its atoms are heavy, so these shares needn't show which atom is held most loosely.", "At 600 K its phonons are strongly damped. Heat then also shifts their frequencies, which is left out, and can change the value by a third or more.", "A separate calculation of its harmonic spectrum, by frozen waves, found no imaginary mode at its own wavevectors."]}, "run_times": {"this_property": ["Drawing of randomly displaced supercells: 1 s on 4 vCPUs (Intel Xeon).", "r²SCAN single point, 44 runs: from 9 s (40 atoms, 9 k-points) to 26 s (40 atoms, 16 k-points) on 16 vCPUs (AMD EPYC), summing to 11 min.", "r²SCAN single point, 100 runs: from 14 s (24 atoms, 2×2×2 k-mesh) to 45 s (40 atoms, 6 k-points) on 4 vCPUs (AMD EPYC), summing to 48 min.", "r²SCAN DFPT permittivity and Born charges with their ground state (8 atoms, 108 k-points, further k-points of its own for the field's response): 16 s on 16 vCPUs (AMD EPYC).", "phono3py and FourPhonon, phonon Boltzmann transport with three-phonon scattering and randomly sampled four-phonon processes, after a fit of force constants to given forces (8 atoms, 1,331 three-phonon q-points): 2.4 min on 16 vCPUs (AMD EPYC).", "Together these used 6.8 vCPU-hours."]}}